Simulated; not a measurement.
{"formula": "LiVTeO6", "space_group": "P-31c", "property": "relaxed structure and formation energy", "method": {"name": "r²SCAN", "program": "dft", "known_error": "On oxides and halides in our tests, it missed measured formation enthalpies by 0.07 eV per atom and volumes by 1% on average. Its competing phases and elements may have used any of our builds. Put on one zero, their energies agreed within 0.13 meV per atom in nine of ten, but about one magnetic run in fifty ended in another state."}, "notes": ["A learned potential took the relaxation's first steps, and DFT finished it. No distortion of lower symmetry was looked for, except any that an order of spins or orbitals brings, so the crystal may be unstable against one.", "The values with spin–orbit coupling rest on a further run, with no atom moved. All the others leave it out.", "The hull is built from a list of measured and predicted phases of these elements, in the same method. Most of those were relaxed by a learned potential and then loosely by DFT, which in a few left the potential's cell as it was.", "In our tests the cohesive energies of 22 transition metals missed by 0.4 eV per atom on average, and a compound carries its elements' errors in proportion.", "The formation energy is relative to bcc Li, bcc V, trigonal Te and O₂ molecules.", "Our list of phases has no other structure of this formula, so none was compared.", "The gap in r²SCAN is typically 20 to 30% too narrow, by our tests."], "structure": {"cell": {"a": 5.03, "c": 9.363}, "sites": [["Li", "2b", 0, 0, 0], ["V", "2c", "1/3", "2/3", 0.25], ["Te", "2d", "2/3", "1/3", 0.25], ["O", "12i", 0.0068, 0.3745, 0.1383]], "relaxed_in": "r²SCAN", "before_relaxation": {"source": "a calculated one from the Alexandria database", "space_group": "P-31c", "cell": {"a": 5.108, "c": 9.604}, "sites": [["Li", "2b", 0, 0, 0], ["V", "2c", "1/3", "2/3", 0.25], ["Te", "2d", "2/3", "1/3", 0.25], ["O", "12i", 0.0064, 0.3749, 0.1392]]}}, "values": {"formation_energy_eV_per_atom": -1.757, "energy_above_hull_meV_per_atom": 66, "cohesive_energy_eV_per_atom": 4.6, "band_gap_eV": 1.77, "gap_is_direct": false, "least_direct_gap_eV": 1.91, "density_g_per_cm3": 4.56, "volume_Å3_per_atom": 11.4, "magnetic_order": "none", "formation_energy_with_spin_orbit_eV_per_atom": -1.75, "band_gap_with_spin_orbit_eV": 1.77, "least_direct_gap_with_spin_orbit_eV": 1.91, "dimensions_of_bonding": 3, "is_polar": false, "nearest_neighbours_Å": {"V–O": 1.88, "Te–O": 1.93, "Li–O": 2.27}, "neighbours": {"Li": "6 O at 2.27 Å [LiO₆ octahedron]", "V": "6 O at 1.88 Å [VO₆ octahedron, angles 82 to 95°]", "Te": "6 O at 1.93 Å [TeO₆ octahedron, angles 79 to 95°]", "O": "1 V at 1.88 Å, 1 Te at 1.93 Å (V–O–Te 99°) and 1 Li at 2.27 Å"}, "shortest_distances_of_other_pairs_Å": {"Li–V": 3.73}, "lowest_mixture_of_other_formulas": [{"formula": "LiV3O8", "space_group": "P2_1/m", "share_of_atoms": 0.444, "formation_energy_eV_per_atom": -2.503, "structure_is_from": "the Materials Project"}, {"formula": "TeO3", "space_group": "R-3c", "share_of_atoms": 0.296, "formation_energy_eV_per_atom": -0.932, "structure_is_from": "the Materials Project"}, {"formula": "Li2TeO4", "space_group": "P4_122", "share_of_atoms": 0.259, "formation_energy_eV_per_atom": -1.68, "structure_is_from": "the Materials Project"}], "energy_above_that_mixture_meV_per_atom": 66}, "notes_on_the_results": {"notes": ["Through its 6 O, Li shares corners with 6 V and 6 Te. Through its 6 O, V shares edges with 3 Te, and corners with 6 Li. Through its 6 O, Te shares edges with 3 V, and corners with 6 Li.", "No moments survive from a start with parallel spins.", "The band gap is indirect, from a point near k = (0.19, 0.16, 0.07) to Γ. The least direct gap lies at Γ. Here k is in the reciprocal axes of the conventional cell."]}, "run_times": {"relaxation_and_ground_state": ["The learned potential PET-OMat, first guess at the structure, which DFT may not use (18 atoms): 9 s on 4 vCPUs (AMD EPYC).", "r²SCAN single point, 3 runs (18 atoms): from 10 s (256 k-points) to 15 s (48 k-points, spin-polarised) on 4 vCPUs (Intel Xeon), summing to 35 s.", "r²SCAN relaxation (18 atoms, 48 k-points, 7 steps): 13 s on 4 vCPUs (Intel Xeon).", "r²SCAN single point with band energies, 3 runs (18 atoms, 48 k-points): from 5 s (bands at 21 k-points) to 16 s (bands at 24 k-points) on 4 vCPUs, summing to 31 s.", "r²SCAN+SOC single point with band energies (18 atoms, 48 k-points, bands at 12 k-points): 5 s on 16 vCPUs (AMD EPYC).", "Together these used 7.2 vCPU-minutes."]}}